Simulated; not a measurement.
{"formula": "Sr2BiVO6", "space_group": "Cmc2_1", "property": "relaxed structure and formation energy", "method": {"name": "r²SCAN", "program": "dft", "known_error": "On oxides and halides in our tests, it missed measured formation enthalpies by 0.07 eV per atom and volumes by 1% on average. Its competing phases and elements may have used any of our builds. Put on one zero, their energies agreed within 0.13 meV per atom in nine of ten, but about one magnetic run in fifty ended in another state."}, "notes": ["The values with spin–orbit coupling rest on a further run, with no atom moved. All the others leave it out. In our tests on four compounds of Pb, formation energies lay 0.12 eV per atom below measured enthalpies on average without the coupling, and 0.03 below with it.", "The hull is built from a list of measured and predicted phases of these elements, in the same method. Most of those were relaxed by a learned potential and then loosely by DFT, which in a few left the potential's cell as it was.", "In our tests the cohesive energies of 22 transition metals missed by 0.4 eV per atom on average, and a compound carries its elements' errors in proportion.", "Without spin–orbit coupling, which lowers free atoms of Tl, Pb, Bi and Po, the cohesive energy is too high.", "A label such as O1 counts that element's sites, in the structure's order.", "The formation energy is relative to fcc Sr (ferromagnetic in r²SCAN, unlike the real metal; the moments lower that metal by about 8 meV per Sr atom), rhombohedral Bi, bcc V and O₂ molecules.", "Our list of phases has no other structure of this formula, so none was compared.", "With spin–orbit coupling a gap in r²SCAN is usually too narrow, so it needn't be nearer the real one than the gap without."], "values": {"formation_energy_eV_per_atom": -2.682, "energy_above_hull_meV_per_atom": 0, "cohesive_energy_eV_per_atom": 5.44, "band_gap_eV": 3.35, "gap_is_direct": false, "least_direct_gap_eV": 3.37, "density_g_per_cm3": 5.33, "volume_Å3_per_atom": 16.54, "magnetic_order": "none", "formation_energy_with_spin_orbit_eV_per_atom": -2.64, "band_gap_with_spin_orbit_eV": 3.18, "least_direct_gap_with_spin_orbit_eV": 3.19, "dimensions_of_bonding": 3, "is_polar": true, "nearest_neighbours_Å": {"V–O": 1.71, "Bi–O": 2.21, "Sr–O": 2.47}, "neighbours": {"Sr": "7 O at 2.47 to 2.90 Å", "Bi": "4 O (2 at 2.21 and 2 at 2.23 Å) [BiO₄, all to one side, with angles of 74, 75, 80 and 125°]", "V": "4 O (3 at 1.71 and 1 at 1.72 Å) [VO₄ tetrahedron, angles 105 to 114°]", "O1": "1 V at 1.72 Å and 4 Sr (2 at 2.75 and 2 at 2.90 Å)", "O2 and O4": "1 V at 1.71 Å and 2 Sr at 2.49 to 2.59 Å", "O3": "2 Bi at 2.21 and 2.23 Å (105° apart) and 2 Sr at 2.47 and 2.48 Å"}, "shortest_distances_of_other_pairs_Å": {"Sr–V": 3.31, "Bi–Bi": 3.52, "Sr–Sr": 3.7, "Sr–Bi": 3.71, "Bi–V": 3.78}, "lowest_mixture_of_other_formulas": [{"formula": "Sr3V2O8", "space_group": "R-3m", "share_of_atoms": 0.65, "formation_energy_eV_per_atom": -3.125, "structure_is_from": "the Materials Project"}, {"formula": "SrBi2O4", "space_group": "C2/m", "share_of_atoms": 0.35, "formation_energy_eV_per_atom": -1.855, "structure_is_from": "the Materials Project"}], "energy_above_that_mixture_meV_per_atom": -1}, "structure": {"cell": {"a": 9.411, "b": 12.299, "c": 5.716}, "sites": [["Sr", "8b", 0.1968, 0.1094, 0], ["Bi", "4a", 0, 0.4164, 0.0179], ["V", "4a", 0, 0.1846, 0.4513], ["O", "4a", 0, 0.0552, 0.336], ["O", "4a", 0, 0.1874, 0.7507], ["O", "8b", 0.1431, 0.4951, 0.7572], ["O", "8b", 0.1475, 0.2456, 0.3352]], "relaxed_in": "r²SCAN", "before_relaxation": {"source": "a calculated one from the Open Quantum Materials Database", "space_group": "Cmc2_1", "cell": {"a": 9.306, "b": 12.008, "c": 5.725}, "sites": [["Sr", "8b", 0.1947, 0.1073, 0], ["Bi", "4a", 0, 0.4127, 0.0202], ["V", "4a", 0, 0.1865, 0.4545], ["O", "4a", 0, 0.0496, 0.3503], ["O", "4a", 0, 0.1985, 0.7563], ["O", "8b", 0.1458, 0.493, 0.7601], ["O", "8b", 0.1499, 0.2469, 0.3279]]}}, "notes_on_the_results": {"notes": ["DFT reaches this structure both by itself and after a learned potential has taken the relaxation's first steps. No distortion of lower symmetry was looked for, except any that an order of spins or orbitals brings, so the crystal may be unstable against one.", "Through its 7 O, Sr shares a face with 1 Sr, edges with 2 Sr, 1 Bi and 1 V, and corners with 4 Sr, 2 Bi and 3 V. Through its 4 O, Bi shares edges with 2 Sr and 2 Bi, and corners with 4 Sr. Through its 4 O, V shares edges with 2 Sr, and corners with 6 Sr.", "The relaxed crystal is itself among the listed phases, one from OQMD.", "No moments survive from a start with parallel spins.", "The band gap is indirect, from the zone-boundary point k = (0, 1, 0) to the zone-boundary point k = (0.5, 0.5, 0). The least direct gap lies at the zone-boundary point k = (0.5, 0.5, 0). Here k is in the reciprocal axes of the conventional cell.", "Without spin–orbit coupling, a wide gap in r²SCAN of an oxide of Bi is typically within about 10% of the measured edge of absorption."]}, "run_times": {"relaxation_and_ground_state": ["The learned potential PET-OMat, first guess at the structure, which DFT may not use (20 atoms): 15 s on 4 vCPUs (AMD EPYC).", "r²SCAN single point, 4 runs (20 atoms): from 15 s (24 k-points) to 41 s (120 k-points) on 4 vCPUs (AMD EPYC), summing to 2.0 min.", "r²SCAN relaxation (20 atoms, 32 k-points, 6 steps): 13 s on 16 vCPUs (AMD EPYC).", "r²SCAN relaxation (20 atoms, 24 k-points, 6 steps): 34 s on 4 vCPUs (AMD EPYC).", "r²SCAN single point with band energies, 2 runs (20 atoms, 32 k-points): 14 s (bands at 39 k-points) and 16 s (bands at 55 k-points) on 16 vCPUs (AMD EPYC).", "r²SCAN single point with band energies (20 atoms, 32 k-points, bands at 10 k-points): 26 s on 4 vCPUs (AMD EPYC).", "r²SCAN+SOC single point with band energies, 2 runs (20 atoms, 24 k-points): 19 s (bands at 10 k-points) and 25 s (with a search for the band edges over many further k-points) on 16 vCPUs (AMD EPYC).", "Together these used 36 vCPU-minutes."]}}